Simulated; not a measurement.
{"formula": "La2O3", "space_group": "Ia-3", "property": "barrier to an ion's migration", "of": {"ion": "La", "charge": 3, "mechanism": "vacancy", "path": "the easiest"}, "method": {"name": "r²SCAN in a supercell, on paths from nudged elastic bands in the learned potential PET-MAD", "program": "The DFT code, with UPET 0.3.1 and ASE 3.30 for the paths"}, "notes": ["The barrier is the least energy, above the lowest form of one isolated vacancy, at which the hops that were found join into an endless path. The energy to make the vacancy, its binding to other defects, and zero-point motion are left out.", "The supercell has 80 atoms and repeats every 11.4 Å, with the crystal's lattice held. The vacancy is made by removing La³⁺, against a uniform background charge, so no polaron goes with it. A real vacancy may take a lower charge than that.", "The potential's own values and the size corrections come from structures that the learned potential PET-MAD relaxed and DFT didn't. The potential was trained on r²SCAN, and has no notion of charge.", "Each energy has its own size correction, for the strain between the defect and its periodic copies, which the potential finds in a cell of 320 atoms. By a sum over point charges, the charge's interaction with its copies makes the barrier too high by about 1.2 eV divided by the static permittivity, which wasn't calculated.", "An element's sites are numbered in the order in which the structure lists them.", "The search follows a limited number of forms and hops, and can miss a lower path.", "Fixed settings of the search for hops, unless a run says otherwise: BFGS relaxes the defect's forms to 0.015 eV/Å or for 150 steps, whichever comes first. A band starts with 5 to 9 images between its ends, and has springs of 1 eV/Å² and the improved tangent. FIRE moves it to 0.3 eV/Å or for 25 steps, and then, with its top image climbing and looser limits for the others, to 0.04 eV/Å or for 80 steps. A band that passes a resting place is split there. A top image that hasn't settled is then moved on its own, by BFGS. A hop is given up if its ends relax to other places, if over 0.12 eV/Å is left on its top image, or if an atom jumps over 2.2 Å between images. In a larger cell BFGS relaxes each form and saddle to 0.01 eV/Å or for 110 steps, with a saddle kept from moving along its band. Any band still running 120 minutes into the search is stopped, and so is any relaxation at 180 minutes.", "Fixed settings of DFT's correction of a hop: it takes up to 10 quasi-Newton steps, which start from the potential's force constants and move no atom over 0.2 Å. They end once the next is predicted to change the energy by under 0.02 eV, or 0.06 after the last that is allowed, and that change is added. A saddle whose first forces reach 0.15 eV/Å (rms) is also tested by a step off it, if any step is left.", "The remaining notes are on the crystal's structure and ground state.", "The gap in r²SCAN is typically 20 to 30% too narrow, by our tests."], "structure": {"cell": {"a": 11.379}, "sites": [["La", "8a", 0, 0, 0], ["La", "24d", 0.2789, 0, 0.25], ["O", "48e", 0.102, 0.1393, 0.6285]], "relaxed_in": "r²SCAN", "starting_structure": "a calculated one from the Materials Project"}, "values": {"barrier_eV": 2.07, "path_crosses_the_crystal": "in all three directions", "hops_calculated_in_DFT": [{"between": "La1 and La2", "length_Å": 4.26, "saddle_above_the_lowest_form_eV": 2.07}, {"between": "La2 and La2", "length_Å": 4.27, "saddle_above_the_lowest_form_eV": 2.25}], "neighbours_of_the_moving_ion": {"at_the_limiting_saddle": "3 O at 2.13 to 2.37 Å", "nearest_other_atom_there": "O at 2.93 Å", "nearest_O_there_had_they_not_moved": "1.91 to 2.46 Å", "nearest_O_when_it_is_on_its_lattice_site": "6 at 2.42 to 2.50 Å"}, "size_correction_in_the_barrier_eV": -0.04, "by_the_learned_potential_alone": {"barrier_eV": 1.89, "energies_along_the_limiting_hop_without_size_correction_eV": [0.0, 0.19, 0.86, 1.7, 1.91, 1.8, 1.86, 1.93, 1.55, 0.69, 0.31], "limiting_hop_bows_by_Å": 0.7}}, "ground_state": {"method": "r²SCAN", "program": "dft", "energy_above_hull_meV_per_atom": 0, "magnetic_order": "none"}, "notes_on_the_results": {"notes": ["As the potential relaxes it, without DFT, the vacancy is lowest at La1. It is 0.25 eV higher at La2.", "In the potential, and before any correction for the cell's size, the limiting hop has a resting place on the way, 0.13 eV below the saddle.", "On the potential's vacancy and saddle, r²SCAN found forces of 0.09 eV/Å (rms). Relaxing them in r²SCAN moved atoms by up to 0.13 Å. That took 1 step for the vacancy and 1 step for the saddle.", "In the supercell the potential has 1.93 eV for the saddle that limits its own easiest path, and on the same structures, with no atom moved, a second potential, PET-OMat, has 1.85 eV."]}, "run_times": {"this_property": ["The learned potential PET-MAD, relaxations and nudged elastic bands for a vacancy's hops (79 atoms, at least 4 paths, minima and saddles relaxed again with 319 atoms): 3.8 min on 16 vCPUs (AMD EPYC).", "The learned potential PET-MAD, finite-difference Hessian to precondition DFT's steps, 3 runs (79 atoms): 82 to 96 s each on 4 vCPUs (AMD EPYC), summing to 4.5 min.", "r²SCAN single point, 6 runs (79 atoms, 1 k-point, charged cell): 31 to 35 s each on 4 vCPUs (AMD EPYC), summing to 3.4 min.", "Together these used 93 vCPU-minutes."]}}